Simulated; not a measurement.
{"formula": "MgMn4Sn6", "space_group": "I-42m", "property": "electric field gradients and quadrupole couplings", "method": {"name": "r²SCAN", "program": "dft", "known_error": "In our tests on 74 crystals, none a known magnet or with a U, 83 quadrupole couplings lay typically 10% from the measured ones, but small ones can be far off, and in four salts with nearly degenerate d orbitals Fe's Mössbauer splittings were mostly 1.6 to 3 times too large."}, "notes": ["The gradients are for atoms at rest. Vzz is the tensor's principal value of largest size. A coupling is the size of eQVzz/h, for the isotope's tabulated quadrupole moment Q (Stone, IAEA, INDC(NDS)-0833, 2021). A site's number counts its element's sites in the structure's order.", "Spin–orbit coupling is left out, which can move the gradients at and beside Sn. In our tests it moved some heavy elements' by next to nothing, and Bi's in Bi₂Se₃ by over half.", "The remaining notes are on the crystal's structure and ground state.", "r²SCAN puts grey tin, the reference for Sn, about 0.1 eV per atom too far below white tin, the metal (against the real difference in Mehl et al., arXiv:2010.07168). So a metal's formation energy can be about 0.1 eV too high for each Sn atom, as our fit to measured intermetallics also finds, with a wide scatter. That changes its energy above the hull only where elemental Sn is a competing phase.", "r²SCAN can give a metal moments that are too large, or that the real one lacks, and can choose the wrong order.", "r²SCAN's large moments on Mn made several metals' volumes over 5% too large in our tests."], "caution": "Some of these results are doubtful; see the notes after them.", "values": {"sites": {"Mg": {"Vzz_1e21_V_per_m2": -0.44, "asymmetry": 0.81, "isotope": "25Mg", "quadrupole_coupling_size_MHz": 2.11, "highest_NQR_line_MHz": 0.577}, "Mn": {"Vzz_1e21_V_per_m2": 4.66, "asymmetry": 0.66, "isotope": "55Mn", "quadrupole_coupling_size_MHz": 37.2, "highest_NQR_line_MHz": 10.4}, "Sn1": {"Vzz_1e21_V_per_m2": -23.2, "asymmetry": 0.97}, "Sn2": {"Vzz_1e21_V_per_m2": -27.3, "asymmetry": 0.01}}}, "structure": {"cell": {"a": 6.854, "c": 9.998}, "sites": [["Mg", "2a", 0, 0, 0], ["Mn", "8i", 0.1577, 0.1577, 0.4295], ["Sn", "4c", 0, 0.5, 0], ["Sn", "8i", 0.1743, 0.1743, 0.725]], "relaxed_in": "r²SCAN", "starting_structure": "a calculated one from the Open Quantum Materials Database"}, "ground_state": {"method": "r²SCAN", "program": "dft", "energy_above_hull_meV_per_atom": 146, "magnetic_order": "antiferromagnetic"}, "notes_on_the_results": {"notes": ["By Löwdin's projections, Mn's d orbitals hold 5.85 electrons, and dxy + dx²−y² − (dxz + dyz)/2 − dz² is +0.14, with z along the axis of Vzz. These counts move charge from anions to cations, so they compare only between sites with like neighbours, and to about 0.03 electron. A positive imbalance makes Vzz more positive, but uneven p orbitals, which aren't counted, often outweigh it.", "At Mg, Sn1 and Sn2, a coarser mesh of k-points may change the gradient by up to a quarter, or by 0.04 × 10²¹ V/m² where it is small.", "The gradients are those of the magnetic state, whose order, uneven filling of the orbitals or slight distortion can give a site a gradient or an asymmetry that the structure's symmetry forbids. Where it makes a site's atoms differ, the largest is given. Vzz runs from +4.17 to +4.66 at Mn and from −27.3 to −23.3 at Sn2. An NQR line leaves out the hyperfine field of that order, which would split it.", "Where the asymmetry is near 1, Vzz's sign and axis say little.", "The remaining notes are on the crystal's structure and ground state.", "In its magnetic order, a distortion strains the crystal by up to 0.8% and shifts atoms by up to 0.03 Å, which is averaged out in the structure that is given."]}, "run_times": {"this_property": ["r²SCAN single point with electric field gradients, 2 runs (22 atoms, spin-polarised): 1.7 min (192 k-points) and 4.3 min (392 k-points) on 16 vCPUs (AMD EPYC).", "r²SCAN single point (22 atoms, 192 k-points, spin-polarised): 2.7 min on 16 vCPUs (AMD EPYC).", "Together these used 2.3 vCPU-hours."]}}